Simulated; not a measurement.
{"formula": "P2O5", "space_group": "Fdd2", "property": "point defect", "of": {"defect": "N on O's site", "site": ["O", "16b", 0.0709, 0.3637, 0.4746]}, "method": {"name": "r²SCAN supercell at one k-point, searched from several starting structures in PBEsol, relaxed in VASP, given its energies by single points in our DFT code, corrected for its size, and set against HSE06's band edges", "program": "VASP 6.6.1 for the supercells' structures, with our DFT code for their energies, our DFT code for the band edges and the permittivity, and pydefect 0.10.1 for the correction", "known_error": "Twenty-four acceptors' levels were 0.26 eV from measured ones on average, and mostly too deep; formation energies were 0.5 eV off for Schottky and Frenkel pairs, nearly all in halides, and a like calculation of neutral oxygen vacancies was 0.8 eV off. All those tests but the oxygen vacancies' had VASP's energies for the supercells, and not our DFT code's. The cells weren't relaxed again in our DFT code, which would usually change the energies only slightly. A capture's relaxation and emission peak are more sensitive to that."}, "notes": ["Charges from +1 to −1 were calculated, in a supercell of 84 atoms whose images lie 10.6 Å apart. There, at one mean-value k-point, away from Γ, VASP relaxed twelve defect structures with PBEsol, and then, with r²SCAN, the best at each charge that the defect held. A relaxation stops, often at its first step in the second functional, once it is predicted to gain under 4 meV more in the first or 8 meV in the second, and that gain is counted. One that runs out of steps may have up to 50 meV left. The size correction (after Kumagai and Oba) uses a static permittivity of 3.5 to 5.6 by axis. Of three sites it is on the one that is lowest at a charge of −1, by 0.16 and 2.36 eV in PBEsol. Its other charges were started only there, and on another site its levels may differ.", "Each charge's spin was chosen at a k-point that splits degenerate levels, and in PBEsol unless another came close there, so a higher one may be the true one. Only the nearest neighbours are listed, so longer bonds may be left out. HSE06 often makes so wide a gap too narrow, by a few tenths of an eV or, in the widest, by over 2 eV, so levels may lie further from one edge or both than is given, and one just inside the true gap may be missed. The edges' error also passes into the formation energies of charged states, and of those with a shallow or localised carrier.", "The remaining notes are on the crystal's structure and ground state.", "A real form can lie above another if it is made at high pressure or temperature. DFT can also misrank two forms, as r²SCAN puts rutile above anatase, and hcp Co above bcc.", "The gap in r²SCAN is typically 20 to 30% too narrow, by our tests."], "caution": "Some of these results are doubtful; see the notes after them.", "values": {"host_band_gap_eV": 7.62, "stable_charges": [0, -1], "further_charges_may_be_stable": true, "transition_levels": [{"charges": "0/-1", "above_valence_band_eV": 2.69, "below_conduction_band_eV": 4.93}], "formation_energy_with_fermi_level_at_valence_band_top_eV": {"0": 2.5, "-1": 5.19}, "formation_energy_with_fermi_level_in_mid_gap_eV": 1.38, "growth_for_these_energies": {"favours_the_defect": "most", "chemical_potentials_from_elements_at_0_K_eV": {"N": -1.03, "O": -2.96}, "in_equilibrium_with": ["N₂ gas at 1000 K and 1 bar", "elemental P"]}, "unpaired_electrons": {"0": 1, "-1": 0}, "capture_of_a_carrier": {"charge_before": 0, "captures": "electron", "zero_phonon_line_eV": 4.93, "relaxation_energy_eV": 1.25, "mean_phonon_energy_meV": 96, "huang_rhys_factor": 13.0, "classical_barrier_to_nonradiative_capture_eV": 2.71, "emission_peak_if_radiative_eV": 3.68, "emission_width_at_300_K_eV": 0.84}}, "structure": {"cell": {"a": 8.137, "b": 16.367, "c": 5.32}, "sites": [["P", "16b", 0.0802, 0.0753, 0], ["O", "8a", 0, 0, 0.1431], ["O", "16b", 0.0709, 0.3637, 0.4746], ["O", "16b", 0.0842, 0.3062, 0.0188]], "relaxed_in": "r²SCAN", "starting_structure": "a measured one from the Crystallography Open Database"}, "ground_state": {"method": "r²SCAN", "program": "our DFT code", "energy_above_hull_meV_per_atom": 7, "magnetic_order": "none"}, "notes_on_the_results": {"notes": ["Aligned by the mean electrostatic potential, HSE06's valence-band top lies 0.85 eV below r²SCAN's, and its conduction-band bottom 0.42 eV above r²SCAN's, whose gap is 6.34 eV with the supercell's settings. Unless it is said below, a deep level stays put while those edges move, so its depth changes by that edge's shift.", "The formation energies and levels are from single points in our DFT code with r²SCAN, at the same k-point, on the structures that VASP relaxed: the perfect cell's and the defect's at charges of +1, 0 and −1. The elements' energies are our DFT code's too, as the chemical potentials are. The structures, the spins, the orbitals that decide which states count and the relaxation that follows a capture are VASP's. So are r²SCAN's own gap and band edges above, and the energy by which the perfect crystal traps a carrier, which therefore compares only roughly with the energies here.", "At a charge of −1, it has 2 P at 1.54 Å, where O had 2 P at 1.58 Å. At a charge of 0, with one unpaired electron and 73% of the atoms' spin on one N and one O, it has 2 P at 1.59 Å, where O had 2 P at 1.58 Å. At a charge of +1, with two unpaired electrons and 51% of the atoms' spin on one N, it has 2 P at 1.66 Å, where O had 2 P at 1.58 Å.", "At a charge of 0 the defect can capture an electron from the conduction-band bottom, which frees 4.93 eV. The atoms then move, by 2.0 amu^½ Å in mass-weighted distance, and give 1.25 eV to phonons, so the emission peaks at 3.68 eV. Of that relaxation, 0.38 eV is the correction for the cell's size, mostly for the ions' polarisation beyond it. The motion and its forces are only those within the cell. By the forces that set off that motion, the phonons' mean energy is 96 meV, and so the Huang–Rhys factor is 13. That makes the band 0.82 eV wide at half its height in the cold, and 0.84 eV at 300 K. The two states' parabolas cross 2.7 eV up, which is the classical barrier to capture without light. Any error in HSE06's gap passes into these energies. Stiff modes rule the phonons' mean energy, so the Huang–Rhys factor is a lower bound. The electron is taken from its band's edge, though by this method it first traps itself in this crystal, by 1.80 eV, which would lower the zero-phonon line by as much. In our tests in GaN, this method's emission peaks were 0.15 to 0.9 eV too low.", "At a charge of +1, but for the move of the valence-band top to HSE06's, holes are bound hardly more deeply than in the perfect crystal, if at all, and may lie on the host. So that charge isn't counted. Whether a charge more positive than 0 is stable isn't known, since that turns on an energy that this method can't give.", "These numbers aren't settled, and are only for information. With the Fermi level at the valence-band top, the formation energy came out at 1.71 eV at a charge of +1. Counted from the valence-band top, the runs put the level (+1/0) at 0.80 eV.", "N₂ and O₂ are taken as no richer than at 1000 K and 1 bar, and all else is at 0 K. With the Fermi level less than 2.43 eV below the conduction-band bottom its energy is below zero, so it would form until it had pushed the Fermi level back.", "The remaining notes are on the crystal's structure and ground state.", "The crystal lies 7 meV per atom above another structure of this formula, a measured one (COD 2003536) in space group Pnma, whose strongest bonds, judged by their lengths, form layers."]}, "run_times": {"this_property": ["Our DFT code, r²SCAN single point, 5 runs: from 12 s (14 atoms, 48 k-points) to 83 s (84 atoms, 1 k-point, spin-polarised, charged cell) on 4 vCPUs, summing to 4.5 min.", "Our DFT code, HSE06 single point with band energies (14 atoms, 32 k-points, bands at 1 k-point): 31 s on 16 vCPUs (AMD EPYC).", "Our DFT code, r²SCAN single point with band energies (14 atoms, 96 k-points, bands at 4 k-points): 17 s on 4 vCPUs (AMD EPYC).", "Our DFT code, r²SCAN DFPT Γ-point phonons, permittivity and Born charges with their ground state (14 atoms, 48 k-points, further k-points of its own for the field's response): 18 s on 16 vCPUs (AMD EPYC).", "pydefect, finite-size charge corrections, 13 runs: 2 to 3 s each on 4 vCPUs, summing to 31 s.", "Its runs, timed or not, include those on the perfect crystal, and any on an element, but not those behind its hull of competing phases."]}}